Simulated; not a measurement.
{"formula": "Ca2BrClF2", "space_group": "P4mm", "property": "effective masses", "method": {"name": "r²SCAN+rVV10 without spin–orbit coupling or phonons, as the bare bands' conductivity masses, averaged over each edge's carriers at 300 K", "program": "The DFT code and BoltzTraP2 26.3.1", "known_error": "We have no test on bands as narrow as its holes', whose masses depend strongly on the functional, and whose real carriers often hop as small polarons, while in our tests the electrons' masses of 12 semiconductors were 8% off HSE06's."}, "notes": ["A carrier's mass is the harmonic mean over directions.", "The distance to the next band is the least at one k-point, among the states within 0.1 eV of the edge.", "Spin–orbit coupling splits a degenerate valence top, and can make the holes' density-of-states mass lighter.", "The remaining notes are on the crystal's structure and ground state.", "The gap of a halide in r²SCAN+rVV10 is typically 25 to 35% too narrow, by our tests."], "caution": "The crystal's structure or ground state is in some doubt; see the notes after the results.", "values": {"electron_mass_mₑ": 0.68, "electron_masses_by_direction_mₑ": {"in the ab plane": 0.54, "along c": 1.4}, "electron_density_of_states_mass_mₑ": 0.72, "effective_density_of_conduction_states_at_300_K_per_cm3": 1.5e+19, "conduction_bottom_at": "Γ", "distance_to_the_next_conduction_band_eV": 0.43, "hole_mass_mₑ": 6.5, "hole_masses_by_direction_mₑ": {"in the ab plane": 5.1, "along c": 15}, "hole_density_of_states_mass_mₑ": 15, "effective_density_of_valence_states_at_300_K_per_cm3": 1.5e+21, "valence_top_at": "Γ", "distance_to_the_next_valence_band_eV": 0.0}, "structure": {"cell": {"a": 3.849, "c": 7.374}, "sites": [["Ca", "1a", 0, 0, 0], ["Ca", "1b", 0.5, 0.5, 0.3581], ["Br", "1a", 0, 0, 0.5437], ["Cl", "1b", 0.5, 0.5, 0.8558], ["F", "2c", 0.5, 0, 0.1845]], "relaxed_in": "r²SCAN+rVV10", "starting_structure": "a calculated one, made by putting other elements into a structure from the Materials Project or the Crystallography Open Database and relaxing it with the learned potential PET-OMat"}, "ground_state": {"method": "r²SCAN+rVV10", "program": "dft", "energy_above_hull_meV_per_atom": 6, "magnetic_order": "none"}, "notes_on_the_results": {"notes": ["Two bands meet at the valence top, to within 5 meV.", "The remaining notes are on the crystal's structure and ground state.", "The crystal's strongest bonds, judged by their lengths, formed layers before its relaxation, and now form a three-dimensional network."]}, "run_times": {"this_property": ["r²SCAN+rVV10 single point with band energies, 4 runs (6 atoms, 72 k-points): from 8 s (bands at 1 k-point) to 18 s (bands at 60 k-points) on 4 vCPUs (Intel Xeon), summing to 52 s.", "r²SCAN+rVV10 single point with band energies, 3 runs (6 atoms, 72 k-points): from 6 s to 16 s (both of those: bands at 320 k-points) on 16 vCPUs, summing to 29 s.", "BoltzTraP2, band interpolation and Boltzmann transport (6 atoms, 5 bands, 558 irreducible k-points): 33 s on 4 vCPUs (AMD EPYC).", "Together these used 13 vCPU-minutes."]}}